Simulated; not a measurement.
{"formula": "MgScCrS4", "space_group": "Imma", "property": "magnetic ordering temperature, exchange couplings and magnons", "method": {"name": "r²SCAN fit to collinear orders' energies, with a classical Monte Carlo", "program": "The DFT code and UppASD 6.0.2", "known_error": "On insulators in our tests, it came within a quarter of the measured ordering temperature for 8 of 17, and was mostly too high."}, "notes": ["The couplings are from the energies of collinear orders, with the relaxed crystal held. 14 runs were made, in cells of up to 28 atoms. The k-meshes have 18 to 27 points.", "The magnons are from linear spin-wave theory without anisotropy.", "The Curie–Weiss temperature is much rougher than an ordering temperature, and can have the wrong sign where couplings compete.", "A coupling's neighbours are the number of such pairs that an atom of its first site has, on average.", "With the same couplings, quantum spins S would have mean-field and Curie–Weiss temperatures (S + 1)/S times as large as these classical ones.", "For Cr, Mn, Fe and Ni, r²SCAN's couplings are about 1.2 to 2.2 times too strong (judging by Alaei et al., arXiv:2504.15764). Classical spins order too low, which partly hides that in the temperature.", "The remaining notes are on the crystal's structure and ground state.", "r²SCAN can choose the wrong magnetic order, or give one to a crystal that really has none."], "caution": "The crystal's structure or ground state is in some doubt; see the notes after the results.", "values": {"neel_temperature_K": 43, "mean_field_temperature_K": 87, "curie_weiss_temperature_K": 47, "model_keeps_the_order": true, "magnon_bandwidth_meV": 31, "fastest_magnon_speed_km_per_s": 3.4, "slowest_magnon_speed_km_per_s": 1.5, "mean_spins_with_what_they_induce_μB": {"Cr": 3.0}, "chief_couplings": [{"pair": "Cr–Cr", "distance_Å": 3.67, "neighbours": 2, "spins": "parallel", "J_meV": 10.2}, {"pair": "Cr–Cr", "distance_Å": 7.35, "neighbours": 2, "spins": "parallel", "J_meV": -1.2}, {"pair": "Cr–Cr", "distance_Å": 7.37, "neighbours": 4, "spins": "opposed", "J_meV": -0.9}, {"pair": "Cr–Cr", "distance_Å": 7.37, "neighbours": 4, "spins": "opposed", "J_meV": -0.4}, {"pair": "Cr–Cr", "distance_Å": 7.39, "neighbours": 2, "spins": "parallel", "J_meV": -0.25}]}, "structure": {"cell": {"a": 7.35, "b": 7.394, "c": 10.421}, "sites": [["Mg", "4e", 0, 0.25, 0.6237], ["Sc", "4a", 0, 0, 0], ["Cr", "4c", 0.25, 0.25, 0.25], ["S", "8h", 0, 0.0287, 0.247], ["S", "8i", 0.2386, 0.25, 0.0162]], "relaxed_in": "r²SCAN", "starting_structure": "a calculated one from the Materials Project"}, "ground_state": {"method": "r²SCAN", "program": "dft", "energy_above_hull_meV_per_atom": 27, "magnetic_order": "antiferromagnetic"}, "notes_on_the_results": {"notes": ["They are fitted to E = −Σ J e·e over pairs of unit vectors, so a positive J favours parallel spins. There are 6 couplings, out to 7.4 Å, which take in those of longer bonds. Of the couplings, 1 is too small to tell from none, and taken as none. The fit misses the energies by 0.10 meV per spin, where those energies span 26 meV per spin.", "All of one atom's couplings add up to: Cr +22.5 meV. In such a sum each counts as positive where it favours this order. In the model, parallel spins lie 5.2 meV per spin above this order, with the structure held.", "In the model this order is stable against every small turn, so no spiral, canting or other order lies lower.", "The remaining notes are on the crystal's structure and ground state.", "Without a U, the gap in r²SCAN of a compound with moments on an open d shell can be several times too narrow."]}, "run_times": {"this_property": ["r²SCAN single point, 12 runs (28 atoms, spin-polarised): from 7 s (3×3×3 k-mesh) to 17 s (18 k-points) on 16 vCPUs (AMD EPYC), summing to 2.4 min.", "r²SCAN single point, 2 runs (14 atoms, 3×3×3 k-mesh, spin-polarised): 11 to 13 s each on 4 vCPUs (AMD EPYC).", "UppASD, classical Heisenberg Monte Carlo temperature scan with the model's ground state and spin waves (4 spins and 28 couplings per cell, supercells of some thousands of spins): 41 s on 16 vCPUs (AMD EPYC).", "Together these used 50 vCPU-minutes."]}}